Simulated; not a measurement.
{"formula": "K2Ag4Se3", "space_group": "C2/m", "property": "elastic stiffness", "method": {"name": "r²SCAN, from the stresses under strains of about 1% with the atoms relaxed, at 0 K", "program": "dft", "known_error": "In our tests of r²SCAN on semiconductors and insulators without moments, the bulk modulus was typically 6% from the measured one (167 crystals), and the shear modulus 4%, mostly too high (57). The strained cells have tetrahedra with Blöchl's correction."}, "notes": ["The constants are the independent ones, in Voigt's notation, with x along a and y in the plane of a and b.", "The first three moduli are a polycrystal's, as Hill's means of Reuss's and Voigt's bounds, and they give the sound speeds and the Debye temperature. The hydrostatic bulk modulus is a single crystal's, in the limit of zero pressure. The minimum conductivity is Cahill's estimate of what vibrations alone would carry in the same solid fully disordered, at high temperature, and isn't the crystal's.", "An elastically stable crystal can still have unstable vibrations.", "The remaining notes are on the crystal's structure and ground state.", "r²SCAN puts Cu's and Ag's filled d levels too high, so such a compound's gap is typically 0.6 to 1.1 eV too narrow, and can close."], "structure": {"cell": {"a": 18.041, "b": 4.433, "c": 11.891, "beta": 108.21}, "sites": [["K", "4i", 0.1641, 0, 0.3384], ["K", "4i", 0.3142, 0, 0.1577], ["Ag", "4i", 0.084, 0, 0.5799], ["Ag", "4i", 0.0879, 0, 0.0167], ["Ag", "4i", 0.4812, 0, 0.8709], ["Ag", "4i", 0.4908, 0, 0.6223], ["Se", "4i", 0.0338, 0, 0.7769], ["Se", "4i", 0.3372, 0, 0.8839], ["Se", "4i", 0.3537, 0, 0.4592]], "relaxed_in": "r²SCAN", "starting_structure": "a measured one from the Crystallography Open Database"}, "values": {"bulk_modulus_GPa": 32.7, "shear_modulus_GPa": 12.8, "young_modulus_GPa": 33.9, "poisson_ratio": 0.33, "elastically_stable": true, "elastic_constants_GPa": {"C11": 43.8, "C12": 24.7, "C13": 22.0, "C22": 67.1, "C23": 21.1, "C33": 52.2, "C44": 12.3, "C55": 12.4, "C66": 9.7, "C15": -0.7, "C25": 1.1, "C35": -0.8, "C46": -1.7}, "density_g_per_cm3": 5.49, "hydrostatic_bulk_modulus_GPa": 32.3, "bulk_modulus_bounds_GPa": [32.3, 33.2], "shear_modulus_bounds_GPa": [12.3, 13.2], "universal_anisotropy_index": 0.39, "bulk_over_shear_modulus": 2.56, "young_moduli_along_x_y_z_GPa": [30.2, 51.1, 39.7], "linear_compressibilities_along_x_y_z_per_TPa": [13.8, 6.42, 10.7], "longitudinal_sound_speed_km_per_s": 3.01, "transverse_sound_speed_km_per_s": 1.53, "mean_sound_speed_km_per_s": 1.71, "debye_temperature_K": 174, "minimum_lattice_thermal_conductivity_W_per_m_K": 0.39}, "ground_state": {"method": "r²SCAN", "program": "dft", "energy_above_hull_meV_per_atom": 0, "magnetic_order": "none"}, "run_times": {"this_property": ["r²SCAN relaxation in a fixed cell for the elastic constants, 4 runs (18 atoms, 720 k-points): from 5 s (2 steps) to 9 s (5 steps) on one H100 GPU, summing to 28 s.", "r²SCAN relaxation in a fixed cell for the elastic constants, 5 runs (18 atoms, 720 k-points): from 60 s to 3.2 min (both of those: 4 steps) on 16 vCPUs, summing to 11 min.", "r²SCAN single point for the elastic constants (18 atoms, 720 k-points): 4.6 min on 4 vCPUs (Intel Xeon Platinum 8488C).", "Together these used 3.2 vCPU-hours and 28 s of an H100."]}}